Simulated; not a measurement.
{"formula": "BN", "space_group": "Fmm2", "property": "electric field gradients and quadrupole couplings", "method": {"name": "r²SCAN+rVV10", "program": "dft", "known_error": "In our tests on 74 crystals, 83 quadrupole couplings of various elements lay typically 10% from the measured ones, and within 25% four times in five, though small ones can be far off."}, "notes": ["The gradients are for atoms at rest. Vzz is the tensor's principal value of largest size. A coupling is the size of eQVzz/h, for the isotope's tabulated quadrupole moment Q (Stone, IAEA, INDC(NDS)-0833, 2021).", "The remaining notes are on the crystal's structure and ground state.", "The gap in r²SCAN+rVV10 is typically 20 to 30% too narrow, by our tests."], "values": {"sites": {"B": {"Vzz_1e21_V_per_m2": 2.93, "asymmetry": 0.0, "Vzz_axis": "along b", "isotope": "11B", "quadrupole_coupling_size_MHz": 2.87, "highest_NQR_line_MHz": 1.44}, "N": {"Vzz_1e21_V_per_m2": -0.21, "asymmetry": 0.05, "isotope": "14N", "quadrupole_coupling_size_MHz": 0.105, "highest_NQR_line_MHz": 0.08}}}, "measured": ["Measured on BN (P63/mmc): quadrupole coupling 2.922 MHz (for B, for ¹¹B, at room temperature, by nuclear quadrupole resonance, on a flake about 30 nm thick)."], "structure": {"cell": {"a": 2.502, "b": 6.586, "c": 4.327}, "sites": [["B", "4a", 0, 0, 0], ["N", "4a", 0, 0, 0.3335]], "relaxed_in": "r²SCAN+rVV10", "starting_structure": "a calculated one from the Materials Project"}, "ground_state": {"method": "r²SCAN+rVV10", "program": "dft", "energy_above_hull_meV_per_atom": 0, "magnetic_order": "none"}, "notes_on_the_results": {"notes": ["By Löwdin's projections, B's p orbital along the axis of Vzz holds 0.51 electrons, and the two across it 0.69 each on average. These counts move charge from anions to cations, so they compare only between sites with like neighbours, and to about 0.03 electron. So small an imbalance says little about the gradient."]}, "run_times": {"this_property": ["r²SCAN+rVV10 single point with electric field gradients (2 atoms, 1,920 k-points): 4 s on 4 vCPUs (AMD EPYC).", "r²SCAN+rVV10 single point (2 atoms, 1,920 k-points): 5 s on 4 vCPUs (AMD EPYC).", "Together these used 36 vCPU-seconds."]}}